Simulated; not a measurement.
{"formula": "RbCaGaF6", "space_group": "Imma", "property": "effective masses", "method": {"name": "r²SCAN without spin–orbit coupling or phonons, as the bare bands' conductivity masses, averaged over each edge's carriers at 300 K", "program": "The DFT code and BoltzTraP2 26.3.1", "known_error": "We have no test on bands as narrow as its holes', whose masses depend strongly on the functional, and whose real carriers often hop as small polarons, while in our tests the electrons' masses of 12 semiconductors were 8% off HSE06's."}, "notes": ["A carrier's mass is the harmonic mean over directions.", "The distance to the next band is the least at one k-point, among the states within 0.1 eV of the edge.", "Values are capped at 50 mₑ. A heavier mass is only rough, and the interpolation's noise can make it far too light.", "Coordinates of k are in the reciprocal axes of the conventional cell.", "The remaining notes are on the crystal's structure and ground state.", "The gap of a halide in r²SCAN is typically 25 to 35% too narrow, by our tests."], "structure": {"cell": {"a": 7.373, "b": 7.576, "c": 9.97}, "sites": [["Rb", "4e", 0, 0.25, 0.5989], ["Ca", "4a", 0, 0, 0], ["Ga", "4c", 0.25, 0.25, 0.25], ["F", "4e", 0, 0.25, 0.197], ["F", "4e", 0, 0.25, 0.8891], ["F", "16j", 0.2261, 0.0758, 0.3813]], "relaxed_in": "r²SCAN", "starting_structure": "a calculated one from the Alexandria database"}, "values": {"electron_mass_mₑ": 0.57, "electron_masses_by_direction_mₑ": {"along a": 0.55, "along c": 0.57, "along b": 0.61}, "electron_density_of_states_mass_mₑ": 0.57, "effective_density_of_conduction_states_at_300_K_per_cm3": 1.1e+19, "conduction_bottom_at": "Γ", "distance_to_the_next_conduction_band_eV": 2.47, "hole_mass_mₑ": 3.5, "hole_masses_by_direction_mₑ": {"along c": 1.6, "along b": 4.4, "along a": "over 50"}, "hole_density_of_states_mass_mₑ": 8.9, "effective_density_of_valence_states_at_300_K_per_cm3": 6.7e+20, "valence_top_at": "zone-boundary point k = (0, 0, 1)", "distance_to_the_next_valence_band_eV": 0.0}, "ground_state": {"method": "r²SCAN", "program": "dft", "energy_above_hull_meV_per_atom": 28, "magnetic_order": "none"}, "notes_on_the_results": {"notes": ["The valence band comes within 0.02 eV of its top at Γ too.", "Holes, whose edge lies at the zone-boundary point k = (0, 0, 1): 1.62 mₑ along c, 4.43 along b and 110 along a, with a harmonic mean of 3.52. Their band comes within 0.02 eV of that edge at Γ, where the gap counts as direct. Their density-of-states mass, with all bands and valleys, is 8.92 mₑ. At the edge's own wavevector, the next band lies 0.14 eV lower. Among the states within 0.1 eV of the edge, that vertical distance falls to zero."]}, "run_times": {"this_property": ["r²SCAN single point with band energies, 5 runs (18 atoms, 45 k-points): from 4 s (bands at 38 k-points) to 46 s (bands at 228 k-points) on 16 vCPUs, summing to 2.0 min.", "r²SCAN single point with band energies (18 atoms, 45 k-points, bands at 1 k-point): 20 s on 4 vCPUs (Intel Xeon).", "BoltzTraP2, band interpolation and Boltzmann transport (18 atoms, 9 bands, 488 irreducible k-points): 6 s on 4 vCPUs (Intel Xeon).", "Together these used 33 vCPU-minutes."]}}